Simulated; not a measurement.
{"formula": "LaCu9Zn3", "space_group": "C2/m", "property": "orbital make-up of the electronic states", "method": {"name": "r²SCAN, with Löwdin's projections of the states", "program": "our DFT code", "known_error": "In our tests on 61 crystals, our DFT code and VASP agreed within 0.05 eV on a centre and 1 point on a share nine times in ten, but another choice of orbitals often changes a share by 10 to 60% of itself, and typically moves a centre by 0.1 eV, or by 0.3 for an early metal's d and 0.7 for a metal's p."}, "notes": ["Our DFT code projects the states on free atoms' orbitals, made orthogonal by Löwdin's method, and our own script averages over energy, so counts and shares are approximate.", "A shell's centre is the mean energy of the middle 80% of its filled states, over all its element's atoms, and its marks are the means around their 10% and 90% points. Its count includes its share of the bonds, so a formally empty shell has one too.", "In our tests against measurement (in arXiv:1505.05245 and arXiv:2007.11150), r²SCAN put the d states of Zn and Cd 1.6 to 3.2 eV too high.", "Energies are from the Fermi level, and states are counted down to −12 eV, or −17 for La 5d and Zn 3d. A shell may have gaps between its marks, so its centre is a mean and needn't be a level. Weight in a distant band can pull a mark far out, and the centre too.", "Densities of states are of both spins, and are converged to about 5%, except beside narrow peaks and in dips. Those at the Fermi level are averaged over about 0.1 eV, so beside a steep edge they take in its tail.", "The d shell of La is wide enough to take in part of the neighbours' states, so its weight in the filled states and at the Fermi level can be too high.", "The f shell of La is empty in the free atom, so its count is mixed in from other states, and its weight in the filled states and at the Fermi level depends much on the projection."], "caution": "Some of these results are doubtful; see the notes after them.", "structure": {"cell": {"a": 4.836, "b": 12.362, "c": 6.493, "beta": 111.09}, "sites": [["La", "2a", 0, 0, 0], ["Cu", "2c", 0, 0, 0.5], ["Cu", "8j", 0.1162, 0.3831, 0.2352], ["Cu", "8j", 0.1706, 0.1782, 0.3608], ["Zn", "2d", 0, 0.5, 0.5], ["Zn", "4e", 0.25, 0.25, 0]], "relaxed_in": "r²SCAN", "starting_structure": "a guess, made by putting other elements into a known structure and scaling its cell"}, "values": {"filled_shells": {"La 5d": {"electrons_per_atom": 2.7, "centre_eV": -2.69, "lower_mark_eV": -6.5, "upper_mark_eV": -0.3}, "La 4f": {"electrons_per_atom": 0.2, "centre_eV": -2.25, "lower_mark_eV": -4.9, "upper_mark_eV": -0.3}, "Cu 3d": {"electrons_per_atom": 9.8, "centre_eV": -3.14, "lower_mark_eV": -4.3, "upper_mark_eV": -2.2}, "Zn 3d": {"electrons_per_atom": 10.0, "centre_eV": -7.69, "lower_mark_eV": -8.1, "upper_mark_eV": -7.1}}, "states_at_the_fermi_level_per_eV_per_atom": 0.44, "mean_states_per_eV_per_atom_in_ranges_from_the_fermi_level": {"−1.5 to 0 eV": 0.36, "−0.3 to 0 eV": 0.38, "0 to 0.3 eV": 0.44, "0 to 1.5 eV": 0.38}, "shares_at_the_fermi_level_percent": {"La 5d": 25, "Cu 3d": 18, "La 4f": 1, "Zn 3d": 1, "the rest": 55}, "states_at_the_fermi_level_per_eV_per_atom_of_its_element": {"La 5d": 1.43, "La 4f": 0.076, "Cu 3d": 0.12, "Zn 3d": 0.013}}, "ground_state": {"method": "r²SCAN", "program": "our DFT code", "energy_above_hull_meV_per_atom": 52, "magnetic_order": "none"}, "notes_on_the_results": {"notes": ["Within 1.5 eV of the Fermi level the density of states, per eV and atom and averaged over about 0.1 eV, is highest (0.46) at +0.10 eV. Within 1.5 eV of the Fermi level it is lowest (0.26) at the upper end of that range.", "The rest of the states lies in shells that aren't named, such as most elements' outer s, or in no orbital, as between the atoms. At the Fermi level it is so large that the named shells are a poor description. Most metals' empty p shells aren't projected on, so their neighbours' counts and shares take in part of that weight."]}, "run_times": {"this_property": ["Our DFT code, r²SCAN single point with density of states (13 atoms, 486 k-points, 2,816-point k-mesh for the density of states): 82 s on 16 vCPUs (AMD EPYC)."]}}